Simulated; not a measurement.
{"formula": "Y2Mn3Si5", "space_group": "Cm", "property": "electric field gradients and quadrupole couplings", "method": {"name": "r²SCAN", "program": "dft", "known_error": "In our tests on 74 crystals, none a known magnet or with a U, 83 quadrupole couplings lay typically 10% from the measured ones, but small ones can be far off, and in four salts with nearly degenerate d orbitals Fe's Mössbauer splittings were mostly 1.6 to 3 times too large."}, "notes": ["The gradients are for atoms at rest. Vzz is the tensor's principal value of largest size. A coupling is the size of eQVzz/h, for the isotope's tabulated quadrupole moment Q (Stone, IAEA, INDC(NDS)-0833, 2021). A site's number counts its element's sites in the structure's order.", "The gradients are those of the magnetic state, whose order, uneven filling of the orbitals or slight distortion can give a site a gradient or an asymmetry that the structure's symmetry forbids. Where it makes a site's atoms differ, the largest is given. An NQR line leaves out the hyperfine field of that order, which would split it.", "The remaining notes are on the crystal's structure and ground state.", "The crystal's structure is within 0.1 Å of space group C2/m.", "A non-collinear magnetic order, of which none was calculated, may be lower.", "r²SCAN can give a metal moments that are too large, or that the real one lacks, and can choose the wrong order."], "caution": "The crystal's structure or ground state is in some doubt; see the notes after the results.", "values": {"sites": {"Y1": {"Vzz_1e21_V_per_m2": 3.92, "asymmetry": 0.27}, "Y2": {"Vzz_1e21_V_per_m2": 3.43, "asymmetry": 0.08}, "Y3": {"Vzz_1e21_V_per_m2": 3.11, "asymmetry": 0.05}, "Y4": {"Vzz_1e21_V_per_m2": 4.58, "asymmetry": 0.26}, "Mn1": {"Vzz_1e21_V_per_m2": -4.49, "asymmetry": 0.25, "Vzz_axis": "at 40° to its shortest bond (to Si)", "isotope": "55Mn", "quadrupole_coupling_size_MHz": 35.8, "highest_NQR_line_MHz": 10.6}, "Mn2": {"Vzz_1e21_V_per_m2": -2.09, "asymmetry": 0.52, "Vzz_axis": "at 34° to its shortest bond (to Si)", "isotope": "55Mn", "quadrupole_coupling_size_MHz": 16.7, "highest_NQR_line_MHz": 4.77}, "Mn3": {"Vzz_1e21_V_per_m2": -1.66, "asymmetry": 0.22, "Vzz_axis": "at 63° to its shortest bond (to Si)", "isotope": "55Mn", "quadrupole_coupling_size_MHz": 13.2, "highest_NQR_line_MHz": 3.94}, "Mn4": {"Vzz_1e21_V_per_m2": 3.35, "asymmetry": 0.55, "Vzz_axis": "along b", "isotope": "55Mn", "quadrupole_coupling_size_MHz": 26.7, "highest_NQR_line_MHz": 7.6}, "Mn5": {"Vzz_1e21_V_per_m2": 2.13, "asymmetry": 0.32, "Vzz_axis": "towards a neighbouring Si", "isotope": "55Mn", "quadrupole_coupling_size_MHz": 17.0, "highest_NQR_line_MHz": 5.0}, "Si1": {"Vzz_1e21_V_per_m2": -3.82, "asymmetry": 0.33}, "Si2": {"Vzz_1e21_V_per_m2": -3.63, "asymmetry": 0.41}, "Si3": {"Vzz_1e21_V_per_m2": -4.75, "asymmetry": 0.53}, "Si4": {"Vzz_1e21_V_per_m2": -4.5, "asymmetry": 0.7}, "Si5": {"Vzz_1e21_V_per_m2": 4.01, "asymmetry": 0.55}, "Si6": {"Vzz_1e21_V_per_m2": 3.87, "asymmetry": 0.57}, "Si7": {"Vzz_1e21_V_per_m2": -4.81, "asymmetry": 0.05}}}, "structure": {"cell": {"a": 15.361, "b": 5.472, "c": 9.567, "beta": 128.47}, "sites": [["Y", "2a", 0, 0, 0], ["Y", "2a", 0.2288, 0, 0.728], ["Y", "2a", 0.4974, 0, 0.5274], ["Y", "2a", 0.7272, 0, 0.2582], ["Mn", "2a", 0.0135, 0, 0.6878], ["Mn", "2a", 0.2209, 0, 0.4042], ["Mn", "2a", 0.5045, 0, 0.8504], ["Mn", "2a", 0.7159, 0, 0.5669], ["Mn", "4b", 0.3629, 0.2508, 0.1274], ["Si", "2a", 0.2652, 0, 0.2053], ["Si", "2a", 0.4606, 0, 0.0514], ["Si", "2a", 0.7643, 0, 0.8539], ["Si", "2a", 0.9598, 0, 0.3982], ["Si", "4b", 0.072, 0.2543, 0.3369], ["Si", "4b", 0.1554, 0.248, 0.9203], ["Si", "4b", 0.3642, 0.2724, 0.6285]], "relaxed_in": "r²SCAN", "starting_structure": "a calculated one from the Open Quantum Materials Database"}, "ground_state": {"method": "r²SCAN", "program": "dft", "energy_above_hull_meV_per_atom": 43, "magnetic_order": "ferrimagnetic", "kind_of_order_is_decided_in_this_method": false}, "notes_on_the_results": {"notes": ["By Löwdin's projections, Mn1's d orbitals hold 6.04 electrons, and dxy + dx²−y² − (dxz + dyz)/2 − dz² is −0.13, with z along the axis of Vzz; Mn4's d orbitals hold 6.04 electrons, and dxy + dx²−y² − (dxz + dyz)/2 − dz² is +0.11, with z along the axis of Vzz; Mn5's d orbitals hold 5.93 electrons, and dxy + dx²−y² − (dxz + dyz)/2 − dz² is +0.06, with z along the axis of Vzz. These counts move charge from anions to cations, so they compare only between sites with like neighbours, and to about 0.03 electron. A positive imbalance makes Vzz more positive, but uneven p orbitals, which aren't counted, often outweigh it.", "At Y1, Y2, Y3, Y4, Si1, Si2, Si3, Si4, Si5, Si6 and Si7, a coarser mesh of k-points may change the gradient by up to a quarter, or by 0.04 × 10²¹ V/m² where it is small.", "The remaining notes are on the crystal's structure and ground state.", "The crystal's relaxation began in space group Ibam with 20 atoms in the primitive cell, and didn't keep that symmetry.", "Another structure of this formula, one from the Materials Project in space group P4/mnc, lies 43 meV per atom below the crystal.", "The magnetic order is undecided, since the lowest states are too close to rank with confidence."]}, "run_times": {"this_property": ["r²SCAN single point with electric field gradients, 2 runs (20 atoms, spin-polarised): 2.0 min (288 k-points) and 5.2 min (672 k-points) on 16 vCPUs (AMD EPYC).", "r²SCAN single point (20 atoms, 288 k-points, spin-polarised): 94 s on 16 vCPUs (AMD EPYC).", "Together these used 2.3 vCPU-hours."]}}